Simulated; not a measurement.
{"formula": "NdBi2O4I", "space_group": "P4/mmm", "property": "point defect", "of": {"defect": "Nd on Bi's site"}, "method": {"name": "HSE06 supercell at one k-point, with the atoms held where r²SCAN left them after a search in PBEsol, and corrected for its size, with the 4f electrons of Nd held in the core, as many as Nd³⁺ has", "program": "VASP 6.6.1, with our DFT code for the band gap and the permittivities, and pydefect 0.10.1 for the correction", "known_error": "This sort of defect wasn't checked systematically, but donors' levels deeper than 0.1 eV were 0.3 eV from measured ones on average, and anion vacancies' 0.5 eV; any level at which the 4f shell of Nd gains or loses an electron is missing, and so is any charge that needs one."}, "notes": ["Charges from +2 to −2 were calculated, in a supercell of 64 atoms whose images lie 11.3 Å apart. There, at one mean-value k-point, away from Γ, VASP relaxed 13 defect structures with PBEsol, and then, with r²SCAN, the best at each charge that the defect held. A relaxation stops, often at its first step in the second functional, once it is predicted to gain under 4 meV more in the first or 8 meV in the second, and that gain is counted. One that runs out of steps may have up to 50 meV left. The size correction (after Kumagai and Oba) uses a static permittivity of 17 to 37 by axis.", "An electron that might trap itself beside it wasn't sought. Only the nearest neighbours are listed, so longer bonds may be left out.", "The remaining notes are on the crystal's structure and ground state.", "Nd is calculated as trivalent, with its 4f electrons held in the core, so their moment and levels are left out. Its PAW file is pslibrary's, regenerated with an added f projector that was set by agreement with VASP.", "The gap in r²SCAN is typically 20 to 30% too narrow, by our tests.", "With spin–orbit coupling a gap in r²SCAN is usually too narrow, so it needn't be nearer the real one than the gap without.", "The ground state's values with spin–orbit coupling are our DFT code's without it, plus the changes that VASP finds in r²SCAN, since our DFT code can't add it with our PAW files that hold 4f electrons in the core."], "caution": "Some of these results are doubtful; see the notes after them.", "structure": {"cell": {"a": 3.978, "c": 9.744}, "sites": [["Nd", "1a", 0, 0, 0], ["Bi", "2h", 0.5, 0.5, 0.2587], ["O", "4i", 0, 0.5, 0.1499], ["I", "1b", 0, 0, 0.5]], "relaxed_in": "r²SCAN", "starting_structure": "a measured one from the Crystallography Open Database"}, "values": {"host_band_gap_eV": 2.04, "stable_charges": [0], "transition_levels": []}, "ground_state": {"method": "r²SCAN", "program": "our DFT code", "energy_above_hull_meV_per_atom": 0, "magnetic_order_without_4f_moments": "none"}, "notes_on_the_results": {"notes": ["VASP then ran HSE06 on one of the defect's structures and on the perfect cell, with the atoms held. Those are the states that were stable in r²SCAN or might become so, and the hybrid hasn't tested any other charge. The valence-band top is the perfect cell's highest level, moved by r²SCAN's step from its k-point to the true top, and the gap of 2.0 eV is HSE06's by our DFT code. These values leave out spin–orbit coupling, which narrows the ground state's gap by 0.34 eV. The 4f electrons of Nd are held in the core, so any band edge, level or trapping that they would bring is left out.", "The defect is neutral at every Fermi level, with no level found in the gap. No positive state was found to be stable in the gap. No negative state was found to be stable in the gap.", "Counting from the valence-band top, the study from r²SCAN's energies, in the same gap, has no level in the gap.", "At a charge of 0, it has 4 O at 2.34 Å, where Bi had 4 O at 2.25 Å.", "At a charge of 0, HSE06 leaves a force of 0.7 eV/Å, net of any in the perfect cell, on an atom, so that state might gain up to some tenths of an eV by relaxing.", "The remaining notes are on the crystal's structure and ground state.", "The ground state's band edges weren't searched for again with spin–orbit coupling, so its gap with that may be too wide."]}, "run_times": {"this_property": ["Our DFT code, r²SCAN single point, 2 runs (8 atoms): 6 s (64 k-points) and 10 s (256 k-points) on 4 vCPUs (Intel Xeon).", "Our DFT code, HSE06 single point with band energies (8 atoms, 64 k-points, bands at 1 k-point): 30 s on 16 vCPUs (Intel Xeon).", "Our DFT code, r²SCAN single point with band energies (8 atoms, 150 k-points, bands at 4 k-points): 7 s on 4 vCPUs (Intel Xeon).", "Our DFT code, r²SCAN DFPT Γ-point phonons, permittivity and Born charges with their ground state (8 atoms, 100 k-points, 400-point k-mesh for the field's response in a reduced basis, 864-point k-mesh for the sum of the electric susceptibility): 2.0 min on 16 vCPUs (AMD EPYC).", "pydefect, finite-size charge corrections, 16 runs: 2 to 7 s each on 4 vCPUs (AMD EPYC), summing to 46 s.", "Its runs, timed or not, include those on the perfect crystal, and the semilocal search for the defect's structures."]}}